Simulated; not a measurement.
{"material": "PdTe₂ on 6H-SiC(000-1)", "family": "contacts to silicon carbide", "design": {"semiconductor": "6H-SiC", "face": "(000-1)", "contact": "PdTe2"}, "name": "PdTe₂ on 6H-SiC(000-1)", "semiconductor": "6H-SiC", "semiconductor_face": "(000-1)", "contact": "PdTe2", "contact_structure": "relaxed from COD 2004955", "contact_space_group": "P-3m1", "spin": "none, so any magnetic order is left out", "terminating_element": null, "segregated_element": null, "method": "Periodic cells of alternating semiconductor and contact, each with two interfaces and its own orientation of the contact, which takes the strain. The learned potential PET-MAD chose each cell's endings and arrangement. Our DFT code then relaxed all but the semiconductor's middle in r²SCAN (PAW, 480 eV). A barrier joins r²SCAN's Fermi level to the bulk's HSE06 band edges through the electrostatic potential in that middle, with spin–orbit coupling in the valence edge. It is the named face's, and the interface energy is the mean of that face's and the opposite one's. The interface energy is against the bulk semiconductor and the strained contact, whose strain energy is the learned potential's, at the chemical potentials given, which are in the middle of any range that is left free, and against the pure element for any added atoms. That with no reservoir has each cell at the potentials that favour it least, of those that the two crystals allow. A relaxation has settled once its forces are under 0.12 eV/Å and the next step promises under 0.03 eV, or once they are under 0.35 eV/Å and two steps have gained under 0.03 eV.", "check_against_measurements": {"summary": "This method failed its comparison with measurements on such contacts. Against 8 published barriers of cleanly laid or reacted contacts on bare 6H-SiC, it was 0.39 eV off (root mean square), and 0.18 eV too high on average. Seven more, on oxygen-covered 3C-SiC, were 0.71 eV too low. Over all 15, the difference between two contacts was 0.51 eV off, which is worse than the 0.41 eV of predicting none, and had the right sign in only 12 of 23 pairs that differ by 0.2 eV or more. Most compounds, and interface energies, are unchecked. The calculated gaps are 0.11 to 0.14 eV under the measured ones in Hara's thesis (Kyoto University). So these values are this method's, and aren't known to be a real contact's.", "properties": {}}, "notes": ["on this polar face the barrier is rough, as the potential's slope in the semiconductor's middle is followed in a straight line to the face", "every interface is clean and at 0 K; the search lets the outer 3 to 4 Å of each crystal mix, which for a reactive metal can take up most or all of the contact, as that may be only 11 Å thick", "the search is short and can miss the lowest arrangement, and the barriers have no image lowering or band bending", "the k-mesh is shifted to leave out the zone's centre, so states at a band's very edge aren't sampled; a negative barrier means that the Fermi level lies in the band, and its size is rough", "VASP supplied the band edges' small steps from the k-mesh to the true extrema, and the spin–orbit shift", "the search could add or remove outer atoms, so the element that meets the contact needn't be the one that usually ends this face"], "electron_barrier_eV": 0.9, "hole_barrier_eV": 2.01, "hse06_band_gap_eV": 2.91, "interface_energy_J_per_m2": 1.25, "interface_energy_with_no_reservoir_J_per_m2": 1.87, "values_are": "means over the cells", "cells_without_a_result": 0, "barrier_standard_error_eV": 0.19, "barrier_standard_error_is": "from the 0.27 eV by which such a contact's cells usually scatter", "chemical_potentials_against_the_elements_eV": {"Si": -0.36, "C": -0.36, "Pd": -0.51, "Te": -0.25}, "cells": [{"contact_face": "(0001)", "contact_strains_percent": [-0.0, -0.0], "area_angstrom2": 57.4, "formula": "C56Pd17Si63Te24", "electron_barrier_eV": 0.8, "hole_barrier_eV": 2.11, "interface_energy_J_per_m2": 1.02, "rough_electron_barrier_at_the_opposite_face_eV": 0.81, "k_mesh": [4, 4, 1], "largest_force_eV_per_angstrom": 0.051, "relaxation_settled": true, "thickest_mixed_layer_angstrom": 0.0, "contact_atoms": 41, "contact_atoms_over_3.6_angstrom_from_the_semiconductors": 25, "structure_from_the_learned_potential": {"lattice_angstrom": [[6.153, 5.329, 0.0], [-7.692, 2.664, 0.0], [0.203, -3.291, 39.643]], "species": ["Te", "Te", "Te", "Te", "Pd", "Pd", "Pd", "Si", "Si", "Si", "Si", "Si", "Si", "Si", "C", "C", "C", "C", "C", "C", "C", "Si", "Si", "Si", "Si", "Si", "Si", "Si", "C", "C", "C", "C", "C", "C", "C", "Si", "Si", "Si", "Si", "Si", "Si", "Si", "C", "C", "C", "C", "C", "C", "C", "Si", "Si", "Si", "Si", "Si", "Si", "Si", "C", "C", "C", "C", "C", "C", "C", "Si", "Si", "Si", "Si", "Si", "Si", "Si", "C", "C", "C", "C", "C", "C", "C", "Si", "Si", "Si", "Si", "Si", "Si", "Si", "C", "C", "C", "C", "C", "C", "C", "Si", "Si", "Si", "Si", "Si", "Si", "Si", "C", "C", "C", "C", "C", "C", "C", "Si", "Si", "Si", "Si", "Si", "Si", "Si", "C", "C", "C", "C", "C", "C", "C", "Si", "Si", "Si", "Si", "Si", "Si", "Si", "Pd", "Pd", "Pd", "Pd", "Pd", "Pd", "Te", "Te", "Te", "Te", "Te", "Te", "Te", "Te", "Pd", "Pd", "Pd", "Pd", "Te", "Te", "Te", "Te", "Te", "Te", "Te", "Te", "Pd", "Pd", "Pd", "Pd", "Te", "Te", "Te", "Te"], "cartesian_positions_angstrom": [[-3.111, 1.453, -12.889], [-0.947, 4.285, -12.878], [-4.504, 4.797, -12.87], [-0.483, 7.452, -12.88], [1.708, 4.368, -12.826], [-0.303, 1.748, -12.826], [4.52, 4.486, -12.711], [1.542, 4.431, -10.451], [-0.018, 1.786, -10.452], [4.602, 4.434, -10.386], [-3.085, 1.758, -10.356], [-1.492, 4.429, -10.349], [-0.028, 7.134, -10.354], [-4.609, 4.469, -10.344], [-3.063, 3.551, -9.802], [1.51, 6.218, -9.796], [-1.536, 0.883, -9.761], [-1.547, 6.21, -9.77], [-6.159, 3.578, -9.778], [0.026, 3.541, -9.75], [3.073, 3.569, -9.738], [1.529, 6.215, -7.875], [-3.07, 3.552, -7.868], [-1.535, 0.889, -7.862], [0.012, 3.547, -7.86], [-6.156, 3.564, -7.866], [-1.542, 6.214, -7.857], [3.074, 3.562, -7.85], [-4.615, 2.667, -7.271], [-1.535, 2.666, -7.256], [-3.078, 5.327, -7.254], [-1.536, 7.993, -7.257], [3.072, 5.338, -7.254], [-0.001, 5.328, -7.255], [1.543, 2.666, -7.24], [-4.614, 2.665, -5.355], [-3.076, 5.328, -5.347], [-1.537, 2.665, -5.35], [0.001, 5.33, -5.349], [0.002, 0.001, -5.349], [1.54, 2.665, -5.343], [3.076, 5.333, -5.348], [-6.151, 3.551, -4.724], [3.078, 3.555, -4.723], [-3.077, 3.552, -4.726], [-1.538, 6.217, -4.725], [-1.537, 0.889, -4.725], [0.0, 3.553, -4.723], [1.538, 6.219, -4.725], [-6.153, 3.553, -2.831], [3.077, 3.553, -2.831], [-3.077, 3.553, -2.831], [-1.538, 6.217, -2.831], [-1.538, 0.888, -2.831], [0.0, 3.553, -2.831], [1.538, 6.217, -2.831], [0.0, 1.776, -2.204], [1.538, 4.441, -2.204], [-4.615, 4.441, -2.204], [4.615, 4.441, -2.204], [-3.077, 1.776, -2.204], [-1.538, 4.441, -2.204], [0.0, 7.105, -2.204], [0.0, 1.776, -0.317], [1.538, 4.441, -0.317], [-4.615, 4.441, -0.317], [4.615, 4.441, -0.317], [-3.077, 1.776, -0.317], [-1.538, 4.441, -0.317], [0.0, 7.105, -0.317], [-4.615, 2.664, 0.307], [-3.077, 5.329, 0.307], [-1.538, 2.664, 0.307], [0.0, 5.329, 0.307], [0.0, 0.0, 0.307], [1.538, 2.664, 0.307], [3.077, 5.329, 0.307], [-4.615, 2.664, 2.2], [-3.077, 5.329, 2.2], [-1.538, 2.664, 2.2], [0.0, 5.329, 2.2], [0.0, 0.0, 2.2], [1.538, 2.664, 2.2], [3.077, 5.329, 2.2], [0.0, 1.776, 2.831], [1.538, 4.441, 2.831], [-4.615, 4.441, 2.831], [4.615, 4.441, 2.831], [-3.077, 1.776, 2.831], [-1.538, 4.441, 2.831], [0.0, 7.105, 2.831], [-0.01, 1.78, 4.709], [1.54, 4.428, 4.71], [-4.607, 4.436, 4.708], [4.621, 4.445, 4.724], [-3.072, 1.773, 4.713], [-1.539, 4.448, 4.725], [-0.01, 7.095, 4.71], [-6.161, 3.55, 5.3], [3.092, 3.546, 5.342], [-3.068, 3.549, 5.358], [-1.548, 6.22, 5.4], [-1.537, 0.892, 5.375], [-0.008, 3.553, 5.359], [1.538, 6.206, 5.312], [-6.167, 3.555, 7.153], [1.54, 6.199, 7.172], [3.098, 3.546, 7.22], [-0.005, 3.56, 7.246], [-3.075, 3.538, 7.244], [-1.54, 0.888, 7.274], [-1.548, 6.22, 7.324], [-4.641, 2.636, 7.76], [1.551, 2.676, 7.782], [3.068, 5.317, 7.847], [0.013, 5.342, 7.859], [0.013, 0.034, 7.91], [-1.534, 2.663, 7.934], [-3.091, 5.293, 7.951], [-4.902, 2.881, 9.579], [1.771, 2.396, 9.604], [0.376, 5.406, 9.699], [2.749, 5.284, 9.716], [0.237, 0.382, 9.788], [-1.505, 2.643, 9.839], [-3.295, 4.946, 9.856], [-1.675, 0.622, 11.12], [-1.285, 4.652, 11.14], [-0.032, 7.092, 11.288], [-3.413, 2.814, 11.293], [3.031, 3.531, 11.296], [0.373, 2.495, 11.463], [1.074, 4.932, 12.843], [-2.39, 6.599, 12.844], [-5.36, 3.877, 12.972], [-1.699, 2.371, 13.322], [-3.16, 4.286, 15.724], [0.688, 2.938, 15.747], [-0.095, 6.917, 15.693], [3.748, 5.581, 15.662], [2.972, 3.366, 17.106], [-0.856, 4.707, 17.092], [-0.104, 0.69, 17.057], [-3.934, 2.038, 17.059], [-2.421, 6.469, 18.446], [1.451, 5.168, 18.451], [-5.504, 3.782, 18.429], [-1.619, 2.473, 18.438], [-3.163, 4.266, 20.988], [0.719, 2.913, 21.021], [-0.106, 6.967, 20.988], [3.768, 5.587, 21.043], [3.026, 3.359, 22.427], [-0.839, 4.708, 22.309], [-0.095, 0.728, 22.43], [-3.962, 2.051, 22.349], [-2.261, 6.452, 23.817], [1.452, 5.142, 23.625], [-5.498, 3.813, 23.852], [-1.699, 2.56, 23.681]]}, "structure_relaxed_in_r2scan": {"lattice_angstrom": [[6.153, 5.329, 0.0], [-7.692, 2.664, 0.0], [0.365, -3.372, 39.48]], "species": ["Te", "Te", "Te", "Te", "Pd", "Pd", "Pd", "Si", "Si", "Si", "Si", "Si", "Si", "Si", "C", "C", "C", "C", "C", "C", "C", "Si", "Si", "Si", "Si", "Si", "Si", "Si", "C", "C", "C", "C", "C", "C", "C", "Si", "Si", "Si", "Si", "Si", "Si", "Si", "C", "C", "C", "C", "C", "C", "C", "Si", "Si", "Si", "Si", "Si", "Si", "Si", "C", "C", "C", "C", "C", "C", "C", "Si", "Si", "Si", "Si", "Si", "Si", "Si", "C", "C", "C", "C", "C", "C", "C", "Si", "Si", "Si", "Si", "Si", "Si", "Si", "C", "C", "C", "C", "C", "C", "C", "Si", "Si", "Si", "Si", "Si", "Si", "Si", "C", "C", "C", "C", "C", "C", "C", "Si", "Si", "Si", "Si", "Si", "Si", "Si", "C", "C", "C", "C", "C", "C", "C", "Si", "Si", "Si", "Si", "Si", "Si", "Si", "Pd", "Pd", "Pd", "Pd", "Pd", "Pd", "Te", "Te", "Te", "Te", "Te", "Te", "Te", "Te", "Pd", "Pd", "Pd", "Pd", "Te", "Te", "Te", "Te", "Te", "Te", "Te", "Te", "Pd", "Pd", "Pd", "Pd", "Te", "Te", "Te", "Te"], "cartesian_positions_angstrom": [[-3.11, 1.37, -12.881], [-0.934, 4.251, -12.858], [-4.41, 4.804, -12.862], [-0.441, 7.481, -12.867], [1.684, 4.346, -12.844], [-0.327, 1.723, -12.829], [4.586, 4.458, -12.785], [1.534, 4.428, -10.456], [-0.024, 1.787, -10.455], [4.604, 4.432, -10.429], [-3.081, 1.749, -10.354], [-1.486, 4.432, -10.346], [-0.023, 7.136, -10.353], [-4.605, 4.475, -10.35], [-3.061, 3.549, -9.795], [1.514, 6.217, -9.783], [-1.54, 0.877, -9.759], [-1.545, 6.215, -9.764], [-6.156, 3.581, -9.772], [0.023, 3.54, -9.733], [3.074, 3.569, -9.74], [1.528, 6.213, -7.877], [-3.069, 3.55, -7.873], [-1.536, 0.885, -7.873], [0.013, 3.545, -7.862], [-6.155, 3.568, -7.873], [-1.542, 6.214, -7.866], [3.073, 3.563, -7.864], [-4.615, 2.666, -7.26], [-1.535, 2.663, -7.246], [-3.079, 5.327, -7.248], [-1.535, 7.993, -7.25], [3.073, 5.336, -7.245], [-0.002, 5.327, -7.243], [1.545, 2.666, -7.23], [-4.615, 2.665, -5.356], [-3.076, 5.328, -5.351], [-1.538, 2.664, -5.351], [-0.0, 5.329, -5.35], [0.001, 0.0, -5.352], [1.54, 2.665, -5.344], [3.075, 5.332, -5.351], [-6.152, 3.552, -4.72], [3.078, 3.554, -4.718], [-3.077, 3.552, -4.722], [-1.538, 6.217, -4.72], [-1.538, 0.888, -4.72], [-0.0, 3.553, -4.718], [1.538, 6.219, -4.72], [-6.153, 3.553, -2.831], [3.077, 3.553, -2.831], [-3.077, 3.553, -2.831], [-1.538, 6.217, -2.831], [-1.538, 0.888, -2.831], [0.0, 3.553, -2.831], [1.538, 6.217, -2.831], [0.0, 1.776, -2.204], [1.538, 4.441, -2.204], [-4.615, 4.441, -2.204], [4.615, 4.441, -2.204], [-3.077, 1.776, -2.204], [-1.538, 4.441, -2.204], [0.0, 7.105, -2.204], [0.0, 1.776, -0.317], [1.538, 4.441, -0.317], [-4.615, 4.441, -0.317], [4.615, 4.441, -0.317], [-3.077, 1.776, -0.317], [-1.538, 4.441, -0.317], [0.0, 7.105, -0.317], [-4.615, 2.664, 0.307], [-3.077, 5.329, 0.307], [-1.538, 2.664, 0.307], [0.0, 5.329, 0.307], [0.0, 0.0, 0.307], [1.538, 2.664, 0.307], [3.077, 5.329, 0.307], [-4.615, 2.664, 2.2], [-3.077, 5.329, 2.2], [-1.538, 2.664, 2.2], [0.0, 5.329, 2.2], [0.0, 0.0, 2.2], [1.538, 2.664, 2.2], [3.077, 5.329, 2.2], [0.0, 1.776, 2.831], [1.538, 4.441, 2.831], [-4.615, 4.441, 2.831], [4.615, 4.441, 2.831], [-3.077, 1.776, 2.831], [-1.538, 4.441, 2.831], [0.0, 7.105, 2.831], [-0.009, 1.781, 4.716], [1.541, 4.432, 4.716], [-4.606, 4.439, 4.712], [4.623, 4.446, 4.729], [-3.07, 1.774, 4.719], [-1.538, 4.449, 4.731], [-0.008, 7.097, 4.716], [-6.158, 3.552, 5.3], [3.092, 3.549, 5.337], [-3.068, 3.55, 5.356], [-1.544, 6.222, 5.396], [-1.536, 0.894, 5.376], [-0.005, 3.555, 5.362], [1.541, 6.209, 5.315], [-6.16, 3.552, 7.156], [1.544, 6.2, 7.18], [3.096, 3.546, 7.22], [-0.001, 3.558, 7.26], [-3.073, 3.54, 7.25], [-1.536, 0.886, 7.289], [-1.544, 6.222, 7.328], [-4.637, 2.638, 7.767], [1.556, 2.669, 7.782], [3.07, 5.31, 7.853], [0.017, 5.344, 7.862], [0.023, 0.036, 7.907], [-1.534, 2.663, 7.945], [-3.094, 5.295, 7.94], [-4.89, 2.872, 9.598], [1.787, 2.375, 9.603], [0.37, 5.44, 9.707], [2.755, 5.256, 9.723], [0.241, 0.38, 9.787], [-1.504, 2.652, 9.858], [-3.303, 4.959, 9.841], [-1.687, 0.621, 11.129], [-1.298, 4.7, 11.147], [-0.038, 7.124, 11.323], [-3.392, 2.881, 11.312], [3.011, 3.504, 11.326], [0.36, 2.482, 11.425], [1.029, 4.937, 12.866], [-2.432, 6.576, 12.892], [-5.388, 3.893, 13.026], [-1.746, 2.307, 13.381], [-3.189, 4.284, 15.66], [0.66, 2.913, 15.684], [-0.12, 6.918, 15.656], [3.712, 5.583, 15.667], [2.931, 3.337, 17.078], [-0.878, 4.706, 17.046], [-0.125, 0.678, 17.03], [-3.96, 2.055, 17.035], [-2.473, 6.456, 18.397], [1.411, 5.165, 18.4], [-5.536, 3.768, 18.428], [-1.638, 2.465, 18.409], [-3.171, 4.28, 20.899], [0.708, 2.924, 20.954], [-0.115, 6.98, 20.9], [3.777, 5.617, 20.982], [3.041, 3.359, 22.335], [-0.841, 4.716, 22.222], [-0.119, 0.743, 22.381], [-3.974, 2.069, 22.265], [-2.202, 6.445, 23.766], [1.472, 5.133, 23.516], [-5.519, 3.801, 23.749], [-1.762, 2.63, 23.682]]}}, {"contact_face": "(10-10)", "contact_strains_percent": [1.8, 0.8], "area_angstrom2": 65.6, "formula": "C64Pd13Si72Te20", "electron_barrier_eV": 1.0, "hole_barrier_eV": 1.91, "interface_energy_J_per_m2": 1.48, "rough_electron_barrier_at_the_opposite_face_eV": 0.66, "k_mesh": [6, 2, 1], "largest_force_eV_per_angstrom": 0.067, "relaxation_settled": true, "thickest_mixed_layer_angstrom": 0.0, "contact_atoms": 33, "contact_atoms_over_3.6_angstrom_from_the_semiconductors": 18, "structure_from_the_learned_potential": {"lattice_angstrom": [[4.615, 2.664, 0.0], [-6.153, 10.658, 0.0], [-2.985, 3.104, 35.266]], "species": ["Te", "Te", "Te", "Te", "Pd", "Te", "Pd", "Pd", "Si", "Si", "Si", "Si", "Si", "Si", "Si", "Si", "C", "C", "C", "C", "C", "C", "C", "C", "Si", "Si", "Si", "Si", "Si", "Si", "Si", "Si", "C", "C", "C", "C", "C", "C", "C", "C", "Si", "Si", "Si", "Si", "Si", "Si", "Si", "Si", "C", "C", "C", "C", "C", "C", "C", "C", "Si", "Si", "Si", "Si", "Si", "Si", "Si", "Si", "C", "C", "C", "C", "C", "C", "C", "C", "Si", "Si", "Si", "Si", "Si", "Si", "Si", "Si", "C", "C", "C", "C", "C", "C", "C", "C", "Si", "Si", "Si", "Si", "Si", "Si", "Si", "Si", "C", "C", "C", "C", "C", "C", "C", "C", "Si", "Si", "Si", "Si", "Si", "Si", "Si", "Si", "C", "C", "C", "C", "C", "C", "C", "C", "Si", "Si", "Si", "Si", "Si", "Si", "Si", "Si", "C", "C", "C", "C", "C", "C", "C", "C", "Si", "Si", "Si", "Si", "Si", "Si", "Si", "Si", "Pd", "Pd", "Pd", "Pd", "Te", "Te", "Te", "Te", "Te", "Te", "Pd", "Pd", "Pd", "Te", "Te", "Te", "Te", "Te", "Te", "Pd", "Pd", "Pd", "Te", "Te", "Te"], "cartesian_positions_angstrom": [[-2.982, 12.178, -12.925], [1.35, 4.673, -12.906], [-0.154, 7.576, -12.898], [-0.122, 1.968, -12.899], [-1.519, 4.335, -12.849], [-4.443, 9.209, -12.857], [-2.948, 7.016, -12.836], [-1.667, 9.782, -12.7], [-1.54, 4.459, -10.488], [-3.051, 7.089, -10.451], [-3.071, 12.418, -10.37], [-1.535, 9.761, -10.363], [1.512, 4.466, -10.355], [-0.007, 7.143, -10.346], [-0.01, 1.79, -10.352], [-4.601, 9.722, -10.33], [3.061, 3.549, -9.802], [-4.621, 11.528, -9.802], [1.538, 6.242, -9.785], [-1.525, 6.217, -9.777], [-0.011, 3.561, -9.77], [0.015, 8.909, -9.748], [-1.543, 11.542, -9.745], [-3.06, 8.859, -9.74], [-1.534, 6.219, -7.876], [1.539, 6.232, -7.873], [-0.008, 3.562, -7.867], [3.07, 3.553, -7.868], [-4.617, 11.541, -7.864], [0.008, 8.893, -7.853], [-3.066, 8.872, -7.847], [-1.539, 11.541, -7.842], [1.535, 2.662, -7.268], [3.072, 5.329, -7.266], [4.61, 2.668, -7.261], [0.005, 5.333, -7.258], [-3.07, 5.335, -7.252], [-3.081, 10.657, -7.252], [-1.528, 7.992, -7.247], [-4.613, 8.0, -7.238], [-4.613, 7.995, -5.339], [-3.078, 10.657, -5.344], [-3.071, 5.331, -5.348], [-1.532, 7.993, -5.346], [-1.539, 2.666, -5.352], [0.002, 5.332, -5.352], [-0.002, 0.002, -5.347], [1.537, 2.664, -5.352], [-1.54, 11.548, -4.724], [1.536, 0.888, -4.726], [0.004, 8.883, -4.721], [-3.073, 8.882, -4.722], [1.541, 6.217, -4.726], [-1.534, 6.218, -4.723], [3.074, 3.553, -4.729], [0.0, 3.553, -4.729], [-1.538, 11.546, -2.831], [1.538, 0.888, -2.831], [0.0, 8.882, -2.831], [-3.077, 8.882, -2.831], [1.538, 6.217, -2.831], [-1.538, 6.217, -2.831], [3.077, 3.553, -2.831], [0.0, 3.553, -2.831], [-3.077, 12.434, -2.204], [0.0, 1.776, -2.204], [-1.538, 9.77, -2.204], [-4.615, 9.77, -2.204], [0.0, 7.105, -2.204], [-3.077, 7.105, -2.204], [1.538, 4.441, -2.204], [-1.538, 4.441, -2.204], [-3.077, 12.434, -0.317], [0.0, 1.776, -0.317], [-1.538, 9.77, -0.317], [-4.615, 9.77, -0.317], [0.0, 7.105, -0.317], [-3.077, 7.105, -0.317], [1.538, 4.441, -0.317], [-1.538, 4.441, -0.317], [-4.615, 7.993, 0.307], [-3.077, 10.658, 0.307], [-3.077, 5.329, 0.307], [-1.538, 7.993, 0.307], [-1.538, 2.664, 0.307], [0.0, 5.329, 0.307], [0.0, 0.0, 0.307], [1.538, 2.664, 0.307], [-4.615, 7.993, 2.2], [-3.077, 10.658, 2.2], [-3.077, 5.329, 2.2], [-1.538, 7.993, 2.2], [-1.538, 2.664, 2.2], [0.0, 5.329, 2.2], [0.0, 0.0, 2.2], [1.538, 2.664, 2.2], [-3.077, 12.434, 2.831], [0.0, 1.776, 2.831], [-1.538, 9.77, 2.831], [-4.615, 9.77, 2.831], [0.0, 7.105, 2.831], [-3.077, 7.105, 2.831], [1.538, 4.441, 2.831], [-1.538, 4.441, 2.831], [-3.075, 12.434, 4.714], [-0.005, 1.776, 4.713], [-1.535, 9.767, 4.718], [-4.616, 9.763, 4.712], [0.003, 7.105, 4.722], [-3.078, 7.098, 4.719], [1.54, 4.442, 4.719], [-1.543, 4.44, 4.719], [-1.54, 11.542, 5.357], [1.536, 0.885, 5.321], [-0.002, 8.877, 5.367], [-3.073, 8.876, 5.336], [1.536, 6.215, 5.368], [-1.533, 6.218, 5.348], [3.074, 3.55, 5.358], [-0.001, 3.557, 5.337], [1.535, 0.884, 7.191], [-3.069, 8.875, 7.215], [0.002, 3.559, 7.217], [-1.526, 6.221, 7.234], [-1.546, 11.537, 7.251], [3.068, 3.547, 7.254], [1.535, 6.215, 7.27], [-0.002, 8.875, 7.269], [-6.151, 10.655, 7.844], [-4.607, 7.995, 7.852], [-1.529, 2.667, 7.855], [-3.094, 10.647, 7.844], [-3.063, 5.334, 7.865], [1.524, 2.65, 7.845], [-1.541, 7.991, 7.898], [0.0, 5.325, 7.898], [-5.864, 10.814, 9.7], [-4.391, 8.16, 9.713], [-2.788, 5.496, 9.718], [-1.27, 2.771, 9.718], [-3.364, 10.502, 9.712], [1.267, 2.481, 9.714], [-1.772, 7.865, 9.805], [-0.22, 5.191, 9.806], [-2.919, 12.512, 11.016], [-1.511, 9.986, 11.111], [1.75, 4.344, 11.108], [0.214, 7.238, 11.199], [-2.1, 3.745, 12.618], [-3.97, 6.984, 12.658], [0.471, 0.277, 12.714], [-2.816, 10.108, 13.628], [1.202, 3.196, 13.63], [-0.803, 6.647, 13.874], [3.537, 2.047, 14.753], [1.461, 5.635, 14.96], [-0.559, 9.104, 14.982], [-5.07, 8.934, 15.933], [-0.946, 1.817, 15.913], [-2.846, 5.462, 16.04], [2.4, 1.398, 17.219], [0.302, 4.914, 17.403], [-1.729, 8.465, 17.358], [2.612, 3.825, 18.31], [0.506, 7.414, 18.387], [-1.582, 10.96, 18.291], [0.145, -0.015, 19.514], [-1.86, 3.622, 19.274], [-4.164, 7.207, 19.57]]}, "structure_relaxed_in_r2scan": {"lattice_angstrom": [[4.615, 2.664, 0.0], [-6.153, 10.658, 0.0], [-2.966, 3.048, 35.254]], "species": ["Te", "Te", "Te", "Te", "Pd", "Te", "Pd", "Pd", "Si", "Si", "Si", "Si", "Si", "Si", "Si", "Si", "C", "C", "C", "C", "C", "C", "C", "C", "Si", "Si", "Si", "Si", "Si", "Si", "Si", "Si", "C", "C", "C", "C", "C", "C", "C", "C", "Si", "Si", "Si", "Si", "Si", "Si", "Si", "Si", "C", "C", "C", "C", "C", "C", "C", "C", "Si", "Si", "Si", "Si", "Si", "Si", "Si", "Si", "C", "C", "C", "C", "C", "C", "C", "C", "Si", "Si", "Si", "Si", "Si", "Si", "Si", "Si", "C", "C", "C", "C", "C", "C", "C", "C", "Si", "Si", "Si", "Si", "Si", "Si", "Si", "Si", "C", "C", "C", "C", "C", "C", "C", "C", "Si", "Si", "Si", "Si", "Si", "Si", "Si", "Si", "C", "C", "C", "C", "C", "C", "C", "C", "Si", "Si", "Si", "Si", "Si", "Si", "Si", "Si", "C", "C", "C", "C", "C", "C", "C", "C", "Si", "Si", "Si", "Si", "Si", "Si", "Si", "Si", "Pd", "Pd", "Pd", "Pd", "Te", "Te", "Te", "Te", "Te", "Te", "Pd", "Pd", "Pd", "Te", "Te", "Te", "Te", "Te", "Te", "Pd", "Pd", "Pd", "Te", "Te", "Te"], "cartesian_positions_angstrom": [[-3.037, 12.126, -12.91], [1.27, 4.648, -12.925], [0.053, 7.613, -12.9], [-0.188, 1.981, -12.895], [-1.592, 4.356, -12.856], [-4.473, 9.188, -12.867], [-2.9, 7.084, -12.82], [-1.68, 9.739, -12.738], [-1.54, 4.455, -10.492], [-3.051, 7.101, -10.451], [-3.069, 12.407, -10.373], [-1.538, 9.749, -10.393], [1.506, 4.458, -10.361], [0.004, 7.141, -10.352], [-0.01, 1.79, -10.358], [-4.606, 9.715, -10.335], [3.06, 3.545, -9.795], [-4.624, 11.524, -9.792], [1.541, 6.233, -9.776], [-1.518, 6.222, -9.778], [-0.012, 3.557, -9.757], [0.016, 8.903, -9.746], [-1.544, 11.531, -9.739], [-3.066, 8.867, -9.731], [-1.53, 6.221, -7.884], [1.54, 6.229, -7.879], [-0.007, 3.561, -7.872], [3.068, 3.55, -7.874], [-4.618, 11.537, -7.87], [0.008, 8.894, -7.866], [-3.067, 8.873, -7.855], [-1.539, 11.537, -7.853], [1.533, 2.66, -7.256], [3.073, 5.327, -7.257], [4.609, 2.664, -7.252], [0.005, 5.333, -7.247], [-3.068, 5.335, -7.249], [-3.081, 10.656, -7.241], [-1.527, 7.993, -7.239], [-4.613, 7.998, -7.23], [-4.614, 7.993, -5.343], [-3.078, 10.657, -5.346], [-3.072, 5.331, -5.352], [-1.534, 7.992, -5.348], [-1.54, 2.665, -5.355], [0.001, 5.331, -5.353], [-0.003, 0.001, -5.35], [1.537, 2.663, -5.354], [-1.54, 11.547, -4.72], [1.536, 0.888, -4.722], [0.003, 8.881, -4.718], [-3.074, 8.882, -4.717], [1.54, 6.218, -4.722], [-1.536, 6.217, -4.719], [3.074, 3.553, -4.724], [-0.0, 3.552, -4.725], [-1.538, 11.546, -2.831], [1.538, 0.888, -2.831], [0.0, 8.882, -2.831], [-3.077, 8.882, -2.831], [1.538, 6.217, -2.831], [-1.538, 6.217, -2.831], [3.077, 3.553, -2.831], [0.0, 3.553, -2.831], [-3.077, 12.434, -2.204], [0.0, 1.776, -2.204], [-1.538, 9.77, -2.204], [-4.615, 9.77, -2.204], [0.0, 7.105, -2.204], [-3.077, 7.105, -2.204], [1.538, 4.441, -2.204], [-1.538, 4.441, -2.204], [-3.077, 12.434, -0.317], [0.0, 1.776, -0.317], [-1.538, 9.77, -0.317], [-4.615, 9.77, -0.317], [0.0, 7.105, -0.317], [-3.077, 7.105, -0.317], [1.538, 4.441, -0.317], [-1.538, 4.441, -0.317], [-4.615, 7.993, 0.307], [-3.077, 10.658, 0.307], [-3.077, 5.329, 0.307], [-1.538, 7.993, 0.307], [-1.538, 2.664, 0.307], [0.0, 5.329, 0.307], [0.0, 0.0, 0.307], [1.538, 2.664, 0.307], [-4.615, 7.993, 2.2], [-3.077, 10.658, 2.2], [-3.077, 5.329, 2.2], [-1.538, 7.993, 2.2], [-1.538, 2.664, 2.2], [0.0, 5.329, 2.2], [0.0, 0.0, 2.2], [1.538, 2.664, 2.2], [-3.077, 12.434, 2.831], [0.0, 1.776, 2.831], [-1.538, 9.77, 2.831], [-4.615, 9.77, 2.831], [0.0, 7.105, 2.831], [-3.077, 7.105, 2.831], [1.538, 4.441, 2.831], [-1.538, 4.441, 2.831], [-3.077, 12.434, 4.716], [-0.009, 1.775, 4.714], [-1.538, 9.767, 4.721], [-4.621, 9.762, 4.714], [-0.0, 7.105, 4.725], [-3.083, 7.098, 4.721], [1.537, 4.443, 4.721], [-1.547, 4.44, 4.721], [-1.544, 11.542, 5.356], [1.533, 0.885, 5.316], [-0.007, 8.878, 5.367], [-3.077, 8.876, 5.332], [1.532, 6.214, 5.367], [-1.54, 6.217, 5.342], [3.071, 3.549, 5.356], [-0.005, 3.555, 5.331], [1.528, 0.883, 7.184], [-3.079, 8.873, 7.21], [-0.008, 3.556, 7.209], [-1.537, 6.218, 7.227], [-1.555, 11.536, 7.256], [3.061, 3.544, 7.256], [1.525, 6.21, 7.276], [-0.013, 8.874, 7.276], [-6.155, 10.657, 7.844], [-4.616, 7.998, 7.852], [-1.534, 2.662, 7.852], [-3.105, 10.646, 7.838], [-3.071, 5.332, 7.859], [1.514, 2.646, 7.836], [-1.556, 7.986, 7.896], [-0.016, 5.319, 7.892], [-5.86, 10.826, 9.708], [-4.408, 8.174, 9.72], [-2.812, 5.494, 9.719], [-1.265, 2.751, 9.719], [-3.362, 10.522, 9.709], [1.283, 2.488, 9.706], [-1.769, 7.866, 9.81], [-0.24, 5.192, 9.804], [-2.91, 12.532, 10.997], [-1.512, 10.005, 11.107], [1.756, 4.351, 11.093], [0.201, 7.229, 11.186], [-2.113, 3.747, 12.596], [-3.995, 6.96, 12.663], [0.496, 0.288, 12.681], [-2.775, 10.136, 13.659], [1.252, 3.218, 13.658], [-0.803, 6.629, 13.931], [3.604, 2.09, 14.723], [1.504, 5.66, 14.959], [-0.533, 9.107, 14.998], [-5.024, 8.934, 15.903], [-0.87, 1.882, 15.863], [-2.785, 5.489, 16.031], [2.488, 1.454, 17.172], [0.389, 4.94, 17.369], [-1.689, 8.503, 17.387], [2.696, 3.874, 18.274], [0.527, 7.412, 18.389], [-1.513, 11.012, 18.293], [0.208, 0.04, 19.547], [-1.843, 3.64, 19.269], [-4.157, 7.185, 19.579]]}}], "notes_on_the_results": {"notes": ["the search could add or remove atoms at the chemical potentials given, as if from a reservoir, and the interface energy includes what that gained; had the two crystals been their only source, with pure elements left over, the same cells would give 1.87 J/m², or less if those elements reacted in turn"]}, "run_times": ["structure search with the learned potential PET-MAD, 2 runs (160 to 169 atoms): 654 to 734 s each on 16 vCPUs (AMD EPYC).", "r²SCAN relaxation in our DFT code, 2 runs (160 to 169 atoms): 230 to 388 s each on 16 vCPUs (Intel Xeon).", "r²SCAN single point in our DFT code (160 atoms): 706 s on 16 vCPUs (Intel Xeon).", "r²SCAN single point in our DFT code (169 atoms): 212 s on 16 vCPUs (Intel Xeon)."]}